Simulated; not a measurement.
{"formula": "Mn2NiGa", "space_group": "I-4m2", "property": "relaxed structure and formation energy", "method": {"name": "r²SCAN", "program": "dft", "known_error": "On magnetic metals in our tests, it missed measured formation enthalpies by 0.08 eV per atom and volumes by 2% on average. Its competing phases and elements may have used any of our builds. Put on one zero, their energies agreed within 0.13 meV per atom in nine of ten, but about one magnetic run in fifty ended in another state."}, "notes": ["A learned potential took the relaxation's first steps, and DFT finished it. No distortion of lower symmetry was looked for, except any that an order of spins or orbitals brings, so the crystal may be unstable against one.", "The hull is built from a list of measured and predicted phases of these elements, in the same method. Most of those were relaxed by a learned potential and then loosely by DFT, which in a few left the potential's cell as it was.", "In our tests the cohesive energies of 22 transition metals missed by 0.4 eV per atom on average, and a compound carries its elements' errors in proportion.", "The states at the Fermi level are averaged over about 0.1 eV.", "A label such as Mn1 counts that element's sites, in the structure's order.", "The formation energy is relative to antiferromagnetic δ-Mn (lower in r²SCAN than its usual form), ferromagnetic fcc Ni and α-Ga.", "The relaxed crystal is itself among the listed phases, one from the Materials Project.", "r²SCAN can give a metal moments that are too large, or that the real one lacks, and can choose the wrong order.", "r²SCAN's large moments on Mn made several metals' volumes over 5% too large in our tests."], "structure": {"cell": {"a": 3.852, "c": 6.908}, "sites": [["Mn", "2a", 0, 0, 0], ["Mn", "2c", 0, 0.5, 0.25], ["Ni", "2b", 0, 0, 0.5], ["Ga", "2d", 0, 0.5, 0.75]], "relaxed_in": "r²SCAN", "before_relaxation": {"source": "a calculated one from the Alexandria database", "space_group": "I-4m2", "cell": {"a": 3.798, "c": 6.869}, "sites": [["Mn", "2a", 0, 0, 0], ["Mn", "2c", 0, 0.5, 0.25], ["Ni", "2b", 0, 0, 0.5], ["Ga", "2d", 0, 0.5, 0.75]]}}, "values": {"formation_energy_eV_per_atom": -0.263, "energy_above_hull_meV_per_atom": 26, "cohesive_energy_eV_per_atom": 3.75, "band_gap_eV": 0.0, "states_at_fermi_level_per_eV_per_atom": 0.64, "unenhanced_sommerfeld_coefficient_mJ_per_K2_per_mol_of_atoms": 1.51, "density_g_per_cm3": 7.72, "volume_Å3_per_atom": 12.81, "magnetic_order": "ferrimagnetic", "kind_of_order_is_decided_in_this_method": true, "net_moment_μB_per_formula_unit": 0.6, "dimensions_of_bonding": 3, "is_polar": false, "nearest_neighbours_Å": {"Mn–Ga": 2.59, "Mn–Mn": 2.59, "Mn–Ni": 2.59}, "neighbours": {"Mn1": "4 Mn at 2.59 Å, 4 Ga at 2.59 Å and 4 Ni at 2.72 Å [cuboctahedron]", "Mn2": "4 Mn at 2.59 Å, 4 Ni at 2.59 Å and 4 Ga at 2.72 Å [cuboctahedron]", "Ni": "8 Mn (4 at 2.59 and 4 at 2.72 Å) and 4 Ga at 2.59 Å [cuboctahedron]", "Ga": "8 Mn (4 at 2.59 and 4 at 2.72 Å) and 4 Ni at 2.59 Å [cuboctahedron]"}, "shortest_distances_of_other_pairs_Å": {"Ni–Ni": 3.85, "Ga–Ga": 3.85}, "lowest_mixture_of_other_formulas": [{"formula": "MnNiGa", "space_group": "P6_3/mmc", "share_of_atoms": 0.5, "formation_energy_eV_per_atom": -0.367, "structure_is_from": "the Materials Project"}, {"formula": "Mn3Ga", "space_group": "I4/mmm", "share_of_atoms": 0.333, "formation_energy_eV_per_atom": -0.172, "structure_is_from": "the Materials Project"}, {"formula": "MnNi", "space_group": "Pm-3m", "share_of_atoms": 0.167, "formation_energy_eV_per_atom": -0.292, "structure_is_from": "the Materials Project"}], "energy_above_that_mixture_meV_per_atom": 26}, "notes_on_the_results": {"notes": ["Another structure of this formula, one from the Materials Project in space group Fm-3m, lies 19 meV per atom above the crystal."]}, "run_times": {"relaxation_and_ground_state": ["The learned potential PET-OMat, first guess at the structure, which DFT may not use (4 atoms): 10 s on 4 vCPUs (AMD EPYC).", "r²SCAN single point, 12 runs (spin-polarised): from 7 s (4 atoms, 864 k-points, light settings) to 20 s (8 atoms, 400 k-points, light settings) on 4 vCPUs (AMD EPYC), summing to 2.3 min.", "r²SCAN single point, 11 runs (spin-polarised): from 10 s (8 atoms, 512 k-points, light settings) to 17 s (8 atoms, 882 k-points) on 16 vCPUs (AMD EPYC), summing to 2.4 min.", "r²SCAN relaxation, 6 runs (4 atoms, spin-polarised): from 16 s (800 k-points, 2 steps) to 43 s (800 k-points, 12 steps) on 4 vCPUs (AMD EPYC), summing to 3.1 min.", "r²SCAN relaxation, 7 runs (spin-polarised): from 13 s (8 atoms, 400 k-points, 2 steps) to 47 s (4 atoms, 4,500 k-points, 10 steps) on 16 vCPUs (AMD EPYC), summing to 2.9 min.", "r²SCAN single point with band energies (4 atoms, 4,500 k-points, bands at 336 k-points, spin-polarised): 18 s on 16 vCPUs (AMD EPYC).", "Together these used 1.9 vCPU-hours."]}}